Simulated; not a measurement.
{"subject": "Diffusion of B as an interstitial along the coincidence interface of IrAl(110) with O-terminated α-quartz SiO2(0001)", "series": ["Interstitials diffusing along the coincidence interface of IrAl(110) with O-terminated α-quartz SiO2(0001), in which the moving element changes", "Diffusion of B as an interstitial along interfaces of IrAl (CsCl type), in which the liner or cap changes"], "method": "Plane-wave PAW r²SCAN, at a cutoff of 570 eV, with no spin–orbit coupling, zero-point energy, tunnelling or entropy. The periodic cell has 228 sites and one defect, 8.5 Å from its images. Its size is fixed, as are the atoms at its second interface, 12.9 Å away through the IrAl and 11.5 Å on the other side. The perfect crystal's cell has 128 sites, and meshes that are about as dense. The perfect crystal's lowest form was also relaxed in r²SCAN in a cell of 432 sites. That changes its lowest energy by -0.14 eV in r²SCAN, and the segregation energies count from there. PBEsol and RPBE take r²SCAN's change. The perfect crystal's barriers are still the smaller cell's. A learned potential proposed the defect's forms and the hops between them, some of several atoms at once, from 4.5 Å into the IrAl, where heights are negative, to 1.0 Å beyond the interface. The guest wasn't tried on the sites of the SiO2 or inside that, where it may lie lower. An optimiser of ours then relaxed on r²SCAN's forces the forms that might be lowest, and the forms and saddles of the lowest routes, aiming at 0.03 eV/Å, on 3 k-points and with a Gaussian smearing of 0.25 eV. Those runs had no spin. For some lesser hop it found only a path that stays under the route's top, and no saddle. Hops in which atoms pass from site to site in a ring round the cell, or that take an antisite about half its width from the rest of the defect, were left out. Each relaxed hop was traced from end to end, in steps that move no atom by more than about 1 Å, so a short one may have no points but its ends and its top. No frequencies were calculated. Each energy is a single point on 19 k-points, with a search for lower electronic states, extrapolated from a smearing of 0.15 eV. There the program solves a few k-points and interpolates to the rest, and the search's trials take a coarser mesh. The other methods are such single points on r²SCAN's deciding structures, on 19 k-points, scaled to their own volume of IrAl: PBEsol (510 eV, lengths × 0.9984) and RPBE (510 eV, lengths × 1.0128). Lengths, charges and moments are r²SCAN's. A route is a chain of hops that carries B on without end, at least partly along the named direction, and its migration barrier is its highest point over that defect's lowest form. Each migration barrier counts from the lowest state in its own cell, so where the interface binds the mover it can have a higher one than the crystal and still carry more.", "known_errors": "In random cases without a gap, a second search, twice as hard and on another potential, changed the easiest direction's value by 0.03 eV on average (2% of the mean value), and by over 0.1 eV in 4 of 32, and the other direction's by 0.02 eV on average (1% of the mean value), and by over 0.1 eV in 3 of 32. In tests, mostly of metals' grain boundaries, a new search in a cell of about twice the area changed the easiest direction's value by 0.15 eV on average (8% of the mean value), and by over 0.1 eV in 7 of 12, and the other direction's by 0.13 eV on average (6% of the mean value), and by over 0.1 eV in 3 of 11. One ordered boundary or interface at 0 K isn't a real one, which is more disordered and has many routes. Perfect IrAl is barely stable against vacancies, and in r²SCAN slightly unstable. ", "lab_check": "This sort missed its lab check, of activation energies along wires' interfaces. Differences between liners or caps were off by 0.39 eV, or 128% of their measured size. Real liners and caps are often amorphous, and ours are crystals.", "clean_interface": {"method": "r²SCAN", "surface_cells_of_wire_and_partner": [10, 6], "angle_between_their_shortest_lattice_vectors_deg": 0.0, "wire_strain_percent": 0, "partner_principal_strains_percent": [1.4, -0.6], "wire_thickness_A": 12.9, "partner_thickness_A": 11.5, "wire_atoms_in_a_full_layer": 20, "wire_atoms_added_at_the_interface": 6, "wires_outer_layers": [{"atoms": 6, "spacing_from_the_partners_first_layer_A": 0.51}, {"atoms": 20, "spacing_from_the_partners_first_layer_A": 2.4}], "pairs_across_the_interface": {"Al-O": {"shortest_A": 1.7, "within_2.24_A": {"pairs_per_nm2": 14.2, "mean_A": 1.84}}, "Al-Si": {"shortest_A": 3.0}, "Ir-O": {"shortest_A": 3.05}, "Ir-Si": {"shortest_A": 4.02}}, "work_of_parting_one_layer_within_the_wire_J_m2": 3.75, "partner": "Every layer of it has distorted, by 0.19 to 1.0 Å.", "found_by": "learned potentials' searches over translations and the number of the wire's formula units, with the lowest forms relaxed in r²SCAN. The orientation and termination were chosen, and the interface was kept sharp.", "antisites": "The clean interface already has Ir on sites of the crystal's Al (1.3 to 1.4 Å from the plane). Sites here are named by their atoms in the clean cell. So a guest or vacancy in such an atom's place is really on the other sublattice, and its binding includes that antisite's removal, while the other element in its place restores the crystal's order."}, "doubts": ["Some of these results are doubtful; see the notes after them."], "in_the_perfect_crystal": [{"defect": "B as an interstitial", "searched": {"PET-MAD": {"starts": 23, "forms": 2, "paths": 15}, "r²SCAN": {"forms": 2, "paths": 1}}, "forms": [{"form": "A", "B": {"neighbours_A": {"Ir": [1.83, 1.83], "Al": [2.21, 2.21, 2.21, 2.21]}, "next_atom_beyond_those_A": 3.34, "Voronoi_volume_A3": 9.0, "Bader_charge_e": -0.34}, "over_the_lowest_form_eV": {"r²SCAN": 0.0}}, {"form": "B", "B": {"neighbours_A": {"Al": [1.91, 1.91], "Ir": [2.16, 2.16, 2.16, 2.16]}, "next_atom_beyond_those_A": 3.36, "Voronoi_volume_A3": 8.9, "Bader_charge_e": -1.28}, "over_the_lowest_form_eV": {"r²SCAN": 0.34}}], "main_hops": [{"hop": 1, "between_forms": ["A", "B"], "atoms_that_move_A": [["B", 1.49]], "B_at_the_top": {"neighbours_A": {"Al": [1.94, 1.94], "Ir": [2.04, 2.04]}, "next_atom_beyond_those_A": 2.44, "Voronoi_volume_A3": 9.2, "Bader_charge_e": -1.11}, "top_over_its_two_ends_eV": {"r²SCAN": [0.56, 0.22]}, "top_over_the_lowest_form_eV": {"r²SCAN": 0.56}}], "lowest_route_in_any_direction": {"hops_in_a_repeat": 2, "repeat_A": 2.99, "highest_hop": 1, "migration_barrier_eV": {"r²SCAN": 0.56, "PBEsol": 0.41, "RPBE": 0.48}}}], "at_the_interface": [{"defect": "B as an interstitial", "searched": {"PET-MAD": {"starts": 224, "forms": 93, "paths": 524}, "r²SCAN": {"forms": 34, "paths": 20, "further_tops_looked_at": 48}}, "forms": [{"form": "A", "B": {"height_A": 0.18, "neighbours_A": {"O": [1.33]}, "next_atom_beyond_those_A": 1.96, "Voronoi_volume_A3": 13.1, "Bader_charge_e": 1.16}, "atoms_between_sites": ["Al", "B", "O"], "host_atoms_well_off_their_sites": 1, "over_the_lowest_form_eV": {"r²SCAN": 0.0}}, {"form": "B", "B": {"height_A": 0.03, "neighbours_A": {"O": [1.53]}, "next_atom_beyond_those_A": 2.12, "Voronoi_volume_A3": 12.6, "Bader_charge_e": 0.83}, "atoms_between_sites": ["B", "O"], "host_atoms_well_off_their_sites": 1, "over_the_lowest_form_eV": {"r²SCAN": 0.71}}, {"form": "C", "B": {"height_A": -1.27, "neighbours_A": {"Ir": [1.94, 1.96]}, "next_atom_beyond_those_A": 2.19, "Voronoi_volume_A3": 10.8, "Bader_charge_e": 0.42, "moment_muB": 0.0}, "atoms_between_sites": ["B", "Ir"], "over_the_lowest_form_eV": {"r²SCAN": 1.03}}, {"form": "D", "B": {"height_A": -1.55, "neighbours_A": {"Ir": [1.96, 1.97, 2.2], "Al": [2.28, 2.34]}, "next_atom_beyond_those_A": 3.24, "Voronoi_volume_A3": 12.4, "Bader_charge_e": -0.22, "moment_muB": -0.0}, "atoms_between_sites": ["Al", "B", "O", "O"], "host_atoms_well_off_their_sites": 2, "over_the_lowest_form_eV": {"r²SCAN": 1.19}}, {"form": "E", "B": {"height_A": -1.32, "neighbours_A": {"Ir": [1.97, 2.03, 2.04, 2.36], "Al": [2.18]}, "next_atom_beyond_those_A": 2.88, "Voronoi_volume_A3": 11.5, "Bader_charge_e": -0.05}, "atoms_between_sites": ["Al", "B"], "host_atoms_well_off_their_sites": 1, "over_the_lowest_form_eV": {"r²SCAN": 1.23}}, {"form": "F", "B": {"height_A": -1.37, "neighbours_A": {"Ir": [1.97, 2.02, 2.03, 2.33], "Al": [2.19]}, "next_atom_beyond_those_A": 2.8, "Voronoi_volume_A3": 11.4, "Bader_charge_e": -0.05}, "atoms_between_sites": ["Al", "B"], "host_atoms_well_off_their_sites": 1, "over_the_lowest_form_eV": {"r²SCAN": 1.27}}, {"form": "G", "B": {"height_A": 0.62, "neighbours_A": {"O": [1.3]}, "next_atom_beyond_those_A": 1.89, "Voronoi_volume_A3": 13.0, "Bader_charge_e": 1.09}, "atoms_between_sites": ["Al", "B", "O", "O"], "host_atoms_well_off_their_sites": 2, "over_the_lowest_form_eV": {"r²SCAN": 1.65}}, {"form": "H", "B": {"height_A": -1.69, "neighbours_A": {"Ir": [2.01, 2.02, 2.15], "Al": [2.19, 2.28]}, "next_atom_beyond_those_A": 2.91, "Voronoi_volume_A3": 11.6, "Bader_charge_e": -0.22, "moment_muB": 0.0}, "atoms_between_sites": ["Al", "B"], "host_atoms_well_off_their_sites": 1, "over_the_lowest_form_eV": {"r²SCAN": 1.69}}, {"form": "I", "B": {"height_A": -0.4, "neighbours_A": {"Ir": [1.95, 1.97, 2.13], "Al": [2.2]}, "next_atom_beyond_those_A": 2.63, "Voronoi_volume_A3": 13.5, "Bader_charge_e": 0.09}, "atoms_between_sites": ["Al", "B"], "host_atoms_well_off_their_sites": 1, "over_the_lowest_form_eV": {"r²SCAN": 1.85}}, {"form": "J", "B": {"height_A": -0.02, "neighbours_A": {"O": [1.4]}, "next_atom_beyond_those_A": 2.02, "Voronoi_volume_A3": 10.2, "Bader_charge_e": 0.82}, "atoms_between_sites": ["Al", "B"], "host_atoms_well_off_their_sites": 1, "over_the_lowest_form_eV": {"r²SCAN": 1.97}}, {"form": "K", "B": {"height_A": -1.57, "neighbours_A": {"Ir": [1.97, 1.97, 2.23], "Al": [2.33, 2.48]}, "next_atom_beyond_those_A": 3.09, "Voronoi_volume_A3": 12.7, "Bader_charge_e": -0.04, "moment_muB": -0.0}, "atoms_between_sites": ["Al", "B"], "host_atoms_well_off_their_sites": 1, "over_the_lowest_form_eV": {"r²SCAN": 2.03}}, {"form": "L", "B": {"height_A": -1.88, "neighbours_A": {"Ir": [2.0, 2.01, 2.2, 2.21, 2.31], "Al": [2.3, 2.38]}, "next_atom_beyond_those_A": 2.97, "Voronoi_volume_A3": 9.5, "Bader_charge_e": 0.02}, "over_the_lowest_form_eV": {"r²SCAN": 2.14}}, {"form": "M", "B": {"height_A": 0.12, "neighbours_A": {"O": [1.37]}, "next_atom_beyond_those_A": 2.05, "Voronoi_volume_A3": 10.1, "Bader_charge_e": 0.84, "moment_muB": 0.0}, "atoms_between_sites": ["B", "Ir", "O", "O", "O"], "host_atoms_well_off_their_sites": 4, "over_the_lowest_form_eV": {"r²SCAN": 2.18}}, {"form": "N", "B": {"height_A": -2.11, "neighbours_A": {"Ir": [2.11, 2.14, 2.18, 2.2, 2.34], "Al": [2.29, 2.34]}, "next_atom_beyond_those_A": 3.03, "Voronoi_volume_A3": 10.3, "Bader_charge_e": -0.01, "moment_muB": -0.0}, "atoms_between_sites": ["Al", "B", "Ir"], "host_atoms_well_off_their_sites": 2, "over_the_lowest_form_eV": {"r²SCAN": 2.31}}], "main_hops": [{"hop": 1, "between_forms": ["B", "J"], "atoms_that_move_A": [["B", 2.02], ["O", 0.85]], "B_at_the_top": {"height_A": 0.19, "neighbours_A": {"O": [1.33]}, "next_atom_beyond_those_A": 1.91, "Voronoi_volume_A3": 12.1, "Bader_charge_e": 1.0}, "top_over_its_two_ends_eV": {"r²SCAN": [1.57, 0.31]}, "top_over_the_lowest_form_eV": {"r²SCAN": 2.28}}, {"hop": 2, "between_forms": ["K", "N"], "atoms_that_move_A": [["B", 1.28]], "B_at_the_top": {"height_A": -1.9, "neighbours_A": {"Ir": [2.08, 2.12, 2.19, 2.28], "Al": [2.24]}, "next_atom_beyond_those_A": 2.52, "Voronoi_volume_A3": 11.1, "Bader_charge_e": -0.01, "moment_muB": 0.0}, "top_over_its_two_ends_eV": {"r²SCAN": [0.32, 0.04]}, "top_over_the_lowest_form_eV": {"r²SCAN": 2.35}}, {"hop": 3, "between_forms": ["I", "G"], "atoms_that_move_A": [["B", 2.32], ["Al", 1.06]], "B_at_the_top": {"height_A": 0.21, "neighbours_A": {"O": [1.33]}, "next_atom_beyond_those_A": 1.95, "Voronoi_volume_A3": 12.0, "Bader_charge_e": 0.76}, "top_over_its_two_ends_eV": {"r²SCAN": [0.52, 0.72]}, "top_over_the_lowest_form_eV": {"r²SCAN": 2.37}}, {"hop": 4, "between_forms": ["L", "C"], "atoms_that_move_A": [["B", 1.43], ["Ir", 0.81]], "B_at_the_top": {"height_A": -2.06, "neighbours_A": {"Ir": [1.96, 2.03, 2.04, 2.04]}, "next_atom_beyond_those_A": 2.35, "Voronoi_volume_A3": 9.7, "Bader_charge_e": 0.34, "moment_muB": 0.0}, "top_over_its_two_ends_eV": {"r²SCAN": [0.26, 1.36]}, "top_over_the_lowest_form_eV": {"r²SCAN": 2.39}}, {"hop": 5, "between_forms": ["D", "M"], "atoms_that_move_A": [["B", 1.73], ["O", 1.11]], "B_at_the_top": {"height_A": -0.53, "neighbours_A": {"O": [1.86], "Ir": [2.03, 2.07], "Al": [2.25, 2.25]}, "next_atom_beyond_those_A": 2.57, "Voronoi_volume_A3": 11.0, "Bader_charge_e": -0.06, "moment_muB": 0.0}, "top_over_its_two_ends_eV": {"r²SCAN": [1.24, 0.25]}, "top_over_the_lowest_form_eV": {"r²SCAN": 2.43}}, {"hop": 6, "between_forms": ["F", "I"], "atoms_that_move_A": [["B", 2.37]], "B_at_the_top": {"height_A": -0.37, "neighbours_A": {"Ir": [1.88, 1.92]}, "next_atom_beyond_those_A": 2.45, "Voronoi_volume_A3": 13.1, "Bader_charge_e": 0.38}, "top_over_its_two_ends_eV": {"r²SCAN": [1.16, 0.58]}, "top_over_the_lowest_form_eV": {"r²SCAN": 2.43}}, {"hop": 7, "between_forms": ["E", "L"], "atoms_that_move_A": [["B", 2.7]], "B_at_the_top": {"height_A": -2.25, "neighbours_A": {"Ir": [1.93, 2.05, 2.09, 2.15, 2.39], "Al": [2.07]}, "next_atom_beyond_those_A": 2.99, "Voronoi_volume_A3": 9.4, "Bader_charge_e": 0.04, "moment_muB": 0.0}, "top_over_its_two_ends_eV": {"r²SCAN": [1.35, 0.44]}, "top_over_the_lowest_form_eV": {"r²SCAN": 2.58}}, {"hop": 8, "between_forms": ["N", "H"], "atoms_that_move_A": [["B", 2.16], ["Al", 1.75], ["Al", 1.3], ["Ir", 0.96]], "B_at_the_top": {"height_A": -2.18, "neighbours_A": {"Ir": [2.09, 2.25, 2.28, 2.37, 2.43], "Al": [2.2, 2.5]}, "next_atom_beyond_those_A": 2.76, "Voronoi_volume_A3": 10.8, "Bader_charge_e": -0.15, "moment_muB": 0.0}, "top_over_its_two_ends_eV": {"r²SCAN": [0.72, 1.33]}, "top_over_the_lowest_form_eV": {"r²SCAN": 3.03}}], "lowest_route_along_[001]": {"hops_in_a_repeat": 9, "repeat_A": {"[001]": 14.97, "[1-10]": 0.0}, "highest_hop": 8, "migration_barrier_eV": {"r²SCAN": 3.03, "PBEsol": 2.59, "RPBE": 2.82}}, "lowest_route_along_[1-10]": {"hops_in_a_repeat": 10, "repeat_A": {"[001]": 0.0, "[1-10]": 8.47}, "highest_hop": 6, "migration_barrier_eV": {"r²SCAN": 2.43, "PBEsol": 2.38, "RPBE": 2.22}}}], "result": {"in the perfect crystal": {"migration_barrier_eV": {"r²SCAN": 0.56, "PBEsol": 0.41, "RPBE": 0.48}}, "along [001]": {"migration_barrier_eV": {"r²SCAN": 3.03, "PBEsol": 2.59, "RPBE": 2.82}}, "along [1-10]": {"migration_barrier_eV": {"r²SCAN": 2.43, "PBEsol": 2.38, "RPBE": 2.22}}, "segregation_energy_eV_negative_if_bound": {"r²SCAN": -5.89, "PBEsol": -5.51, "RPBE": -5.12}, "easiest_top_over_the_lowest_state_in_the_perfect_crystal_eV": {"r²SCAN": -3.46, "PBEsol": -3.13, "RPBE": -2.89}, "easiest_direction_less_the_perfect_crystal_eV": {"r²SCAN": 1.88, "PBEsol": 1.97, "RPBE": 1.74}, "agreement": "The methods agree on the sign. In r²SCAN, PBEsol and RPBE the migration barrier is higher along the interface. They span 0.23 eV, or 12% of the largest.", "with_the_segregation_energy_counted": {"about": "That difference plus the segregation energy is the change in the activation energy of the flux that this defect carries, while it's dilute and in equilibrium with the perfect crystal. A strongly bound one soon fills its sites, and then gains less. Another defect may carry more.", "easiest_direction_less_the_perfect_crystal_eV": {"r²SCAN": -4.02, "PBEsol": -3.54, "RPBE": -3.38}, "agreement": "The methods agree on the sign. In r²SCAN, PBEsol and RPBE that flux has a lower activation energy along the interface. They span 0.64 eV, or 16% of the largest."}, "log10_rates": {"about": "The common logarithm of (kT/h) exp(−E/kT), per second, with that migration barrier as E. The prefactor is assumed, and entropies and correlation are left out, so it may be off by a few powers of ten. It's for a defect that is already there.", "at_100_C": {"easiest direction": {"r²SCAN": -19.9, "PBEsol": -19.3, "RPBE": -17.1, "spread": 2.8}, "perfect crystal": {"r²SCAN": 5.3, "PBEsol": 7.4, "RPBE": 6.4, "spread": 2.1}}, "at_400_C": {"easiest direction": {"r²SCAN": -5.0, "PBEsol": -4.7, "RPBE": -3.5, "spread": 1.5}, "perfect crystal": {"r²SCAN": 9.0, "PBEsol": 10.1, "RPBE": 9.6, "spread": 1.1}}}}, "structures": {"of": "B as an interstitial, at the interface, relaxed in r²SCAN", "cell_A": [[0.0, 8.4671, 0.0], [-14.9678, 0.0, 0.0], [-0.5509, -0.9643, 24.3807]], "interface_at_z_A": 12.19, "symbols": "Ir Al Ir Al Ir Al Ir Al Ir Al Ir Al Ir Al Ir Al Ir Al Ir Al Si Si Si Si Si Si O O O O O O O O O O O O Ir Al Ir Al Ir Al Ir Al Ir Al Ir Al Ir Al Ir Al Ir Al Ir Al Ir Al Ir Al Ir Al Ir Al Ir Al Ir Al Ir Al Ir Al Ir Al Ir Al Ir Al Ir Al Ir Al Ir Al Ir Al Ir Al Ir Al Ir Al Ir Al Ir Al Ir Al Ir Al Ir Al Ir Al Ir Al Ir Al Ir Al Ir Al Ir Al Ir Al Ir Al Ir Al Ir Al Ir Al Ir Al Ir Al Ir Al Ir Al Ir Al Ir Al O O O O O O O O O O O O Si Si Si Si Si Si O O O O O O O O O O O O Si Si Si Si Si Si O O O O O O O O O O O O Si Si Si Si Si Si O O O O O O O O O O O O Si Si Si Si Si Si O O O O O O O O O O O O Ir Al Al Ir Al Ir B", "lowest_form_A": [[3.05, -0.23, 0.2], [4.18, -7.83, 24.22], [3.31, -4.6, 0.14], [4.09, -3.41, 24.14], [6.31, -0.38, 0.15], [7.1, -7.71, 24.37], [6.32, -4.42, 0.19], [7.38, -3.42, 23.81], [9.28, -0.2, 0.21], [10.08, -7.59, 23.8], [9.23, -4.55, 0.22], [10.66, -2.52, 0.08], [12.12, -0.31, 0.22], [13.04, -7.75, 24.34], [12.22, -4.42, 0.24], [12.87, -3.31, 23.64], [0.27, -0.23, 0.21], [0.79, -7.56, 23.6], [0.08, -4.5, 0.21], [1.73, -2.67, 0.03], [0.24, -2.73, 21.72], [5.24, -2.66, 21.55], [10.26, -2.48, 21.78], [2.75, -6.89, 21.5], [7.68, -6.74, 21.75], [12.79, -6.76, 21.79], [1.25, -2.55, 22.99], [6.49, -2.48, 22.59], [11.62, -2.32, 22.66], [3.7, -6.8, 22.83], [9.06, -6.65, 22.62], [14.03, -6.82, 22.89], [3.99, -3.16, 22.41], [9.15, -2.93, 22.92], [13.97, -3.56, 22.31], [6.5, -6.99, 22.83], [11.67, -7.21, 22.92], [1.38, -7.52, 21.98], [3.22, -6.8, 2.18], [4.72, -4.68, 2.13], [3.2, -2.56, 2.15], [4.7, -0.45, 2.07], [6.19, -6.8, 2.15], [7.7, -4.66, 2.17], [6.18, -2.55, 2.18], [7.7, -0.46, 2.16], [9.19, -6.78, 2.21], [10.7, -4.69, 2.19], [9.18, -2.55, 2.19], [10.69, -0.42, 2.22], [12.18, -6.79, 2.19], [13.67, -4.65, 2.22], [12.2, -2.53, 2.23], [13.7, -0.44, 2.14], [0.2, -6.75, 2.2], [1.73, -4.7, 2.09], [0.22, -2.56, 2.18], [1.69, -0.42, 2.21], [3.2, -4.66, 4.27], [4.71, -2.55, 4.23], [3.21, -0.45, 4.27], [4.68, -6.78, 4.24], [6.19, -4.69, 4.28], [7.67, -2.54, 4.24], [6.18, -0.43, 4.27], [7.69, -6.78, 4.25], [9.18, -4.66, 4.3], [10.68, -2.54, 4.25], [9.18, -0.44, 4.3], [10.69, -6.78, 4.27], [12.18, -4.66, 4.31], [13.69, -2.54, 4.27], [12.19, -0.43, 4.31], [13.68, -6.78, 4.26], [0.22, -4.67, 4.3], [1.7, -2.55, 4.23], [0.2, -0.42, 4.3], [1.71, -6.78, 4.25], [3.2, -2.56, 6.34], [4.68, -0.43, 6.39], [3.19, -6.78, 6.36], [4.69, -4.67, 6.4], [6.19, -2.56, 6.35], [7.68, -0.43, 6.41], [6.18, -6.78, 6.36], [7.7, -4.67, 6.41], [9.17, -2.54, 6.36], [10.69, -0.42, 6.41], [9.18, -6.79, 6.37], [10.66, -4.66, 6.4], [12.18, -2.54, 6.36], [13.68, -0.42, 6.44], [12.18, -6.78, 6.37], [13.69, -4.67, 6.42], [0.21, -2.54, 6.37], [1.72, -0.43, 6.4], [0.21, -6.8, 6.4], [1.69, -4.68, 6.42], [3.19, -0.43, 8.45], [4.66, -6.79, 8.52], [3.21, -4.68, 8.45], [4.7, -2.53, 8.46], [6.17, -0.42, 8.43], [7.69, -6.76, 8.47], [6.19, -4.66, 8.44], [7.68, -2.56, 8.53], [9.17, -0.43, 8.46], [10.71, -6.78, 8.56], [9.21, -4.66, 8.47], [10.65, -2.52, 8.46], [12.18, -0.4, 8.47], [13.66, -6.76, 8.59], [12.14, -4.65, 8.41], [13.65, -2.55, 8.51], [0.24, -0.43, 8.49], [1.69, -6.77, 8.59], [0.19, -4.69, 8.49], [1.69, -2.57, 8.47], [3.23, -6.75, 10.6], [4.71, -4.63, 10.64], [3.17, -2.64, 10.45], [4.51, -0.58, 11.18], [6.17, -6.77, 10.5], [10.43, -6.65, 12.64], [6.18, -2.5, 10.54], [7.63, -8.85, 10.61], [9.19, -6.8, 10.5], [7.72, -4.81, 11.14], [9.17, -2.57, 10.55], [10.42, -0.52, 11.36], [12.13, -6.94, 10.74], [13.72, -5.75, 12.84], [12.04, -2.32, 10.53], [13.77, -8.93, 10.63], [0.16, -6.73, 10.71], [1.71, -4.74, 11.22], [0.21, -2.63, 10.49], [2.19, -2.38, 12.65], [1.77, -4.13, 13.04], [7.43, -4.28, 13.01], [12.62, -4.48, 13.77], [4.64, -8.52, 13.05], [10.12, -8.44, 13.14], [14.93, -8.37, 13.54], [2.93, -1.82, 14.1], [8.15, -1.61, 13.9], [13.09, -1.73, 13.88], [5.46, -5.85, 13.93], [10.46, -5.92, 14.18], [-0.01, -5.78, 14.06], [3.88, -0.59, 14.43], [9.15, -8.93, 14.4], [13.88, -0.55, 14.61], [6.53, -4.74, 14.33], [11.41, -4.83, 14.84], [1.13, -4.75, 14.46], [0.48, -3.45, 15.16], [5.79, -3.41, 14.87], [10.61, -3.49, 15.18], [3.05, -7.8, 15.0], [8.28, -7.68, 14.9], [12.92, -7.8, 15.14], [5.03, -1.0, 15.5], [10.08, -0.97, 15.62], [-0.21, -1.04, 15.88], [7.56, -5.23, 15.47], [12.19, -5.42, 16.12], [2.28, -5.37, 15.42], [0.41, -2.44, 16.4], [5.54, -2.4, 16.11], [10.5, -2.36, 16.33], [2.86, -6.69, 16.16], [8.02, -6.64, 16.11], [12.79, -6.87, 16.49], [1.88, -2.18, 16.98], [6.92, -2.17, 16.92], [11.95, -2.19, 17.02], [4.29, -6.44, 16.87], [9.37, -6.42, 16.98], [14.23, -6.66, 17.15], [4.41, -3.0, 17.12], [9.43, -2.81, 17.44], [14.4, -3.03, 17.55], [6.84, -7.19, 17.06], [11.75, -7.5, 17.55], [1.82, -7.22, 17.29], [3.04, -2.76, 17.94], [7.93, -2.72, 18.05], [12.94, -2.71, 18.17], [5.45, -7.0, 17.85], [10.32, -7.0, 18.14], [0.48, -7.01, 18.15], [2.59, -4.17, 18.57], [7.49, -4.18, 18.57], [12.37, -4.04, 18.88], [5.08, -8.45, 18.48], [9.64, -8.29, 18.82], [0.11, -8.36, 18.97], [3.22, -1.68, 19.12], [7.93, -1.73, 19.33], [13.04, -1.55, 19.28], [5.65, -5.96, 19.07], [10.52, -5.86, 19.27], [0.64, -5.79, 19.19], [4.19, -9.01, 19.71], [8.78, -8.99, 19.98], [14.03, -8.98, 20.02], [6.53, -4.79, 19.72], [11.41, -4.72, 19.97], [1.68, -4.71, 19.79], [0.87, -3.48, 20.45], [5.57, -3.67, 20.33], [10.44, -3.63, 20.66], [3.37, -7.77, 20.3], [7.78, -7.96, 20.69], [13.06, -7.83, 20.64], [5.06, -1.19, 20.89], [9.82, -1.09, 21.09], [-0.19, -1.25, 21.22], [7.45, -5.37, 20.93], [12.34, -5.39, 21.12], [2.6, -5.39, 20.91], [13.49, -4.56, 10.82], [4.96, -6.8, 12.6], [7.71, -2.55, 12.55], [1.7, -8.95, 11.02], [12.82, -3.0, 12.74], [10.8, -4.64, 10.9], [0.54, -8.14, 12.37]], "top_of_the_easiest_route_A": [[3.05, -0.23, 0.2], [4.18, -7.83, 24.22], [3.31, -4.6, 0.14], [4.09, -3.41, 24.14], [6.31, -0.38, 0.15], [7.1, -7.71, 24.37], [6.32, -4.42, 0.19], [7.38, -3.42, 23.81], [9.28, -0.2, 0.21], [10.08, -7.59, 23.8], [9.23, -4.55, 0.22], [10.66, -2.52, 0.08], [12.12, -0.31, 0.22], [13.04, -7.75, 24.34], [12.22, -4.42, 0.24], [12.87, -3.31, 23.64], [0.27, -0.23, 0.21], [0.79, -7.56, 23.6], [0.08, -4.5, 0.21], [1.73, -2.67, 0.03], [0.24, -2.73, 21.72], [5.24, -2.66, 21.55], [10.26, -2.48, 21.78], [2.75, -6.89, 21.5], [7.68, -6.74, 21.75], [12.79, -6.76, 21.79], [1.25, -2.55, 22.99], [6.49, -2.48, 22.59], [11.62, -2.32, 22.66], [3.7, -6.8, 22.83], [9.06, -6.65, 22.62], [14.03, -6.82, 22.89], [3.99, -3.16, 22.41], [9.15, -2.93, 22.92], [13.97, -3.56, 22.31], [6.5, -6.99, 22.83], [11.67, -7.21, 22.92], [1.38, -7.52, 21.98], [3.23, -6.8, 2.18], [4.73, -4.68, 2.13], [3.21, -2.56, 2.15], [4.7, -0.45, 2.07], [6.2, -6.8, 2.15], [7.71, -4.67, 2.17], [6.19, -2.55, 2.17], [7.72, -0.46, 2.16], [9.2, -6.78, 2.21], [10.71, -4.69, 2.19], [9.2, -2.55, 2.19], [10.7, -0.42, 2.22], [12.19, -6.79, 2.19], [13.68, -4.65, 2.23], [12.21, -2.53, 2.24], [13.7, -0.44, 2.15], [0.2, -6.75, 2.2], [1.73, -4.7, 2.09], [0.23, -2.56, 2.19], [1.69, -0.42, 2.21], [3.21, -4.66, 4.27], [4.72, -2.55, 4.22], [3.22, -0.45, 4.27], [4.69, -6.79, 4.22], [6.21, -4.69, 4.27], [7.69, -2.55, 4.24], [6.2, -0.43, 4.27], [7.71, -6.79, 4.24], [9.2, -4.67, 4.29], [10.7, -2.54, 4.26], [9.2, -0.44, 4.3], [10.71, -6.78, 4.27], [12.2, -4.66, 4.31], [13.71, -2.54, 4.28], [12.21, -0.43, 4.32], [13.69, -6.78, 4.26], [0.23, -4.67, 4.31], [1.7, -2.55, 4.24], [0.22, -0.42, 4.31], [1.72, -6.78, 4.25], [3.22, -2.56, 6.34], [4.7, -0.44, 6.38], [3.22, -6.79, 6.34], [4.71, -4.68, 6.38], [6.22, -2.56, 6.33], [7.7, -0.44, 6.4], [6.21, -6.79, 6.34], [7.73, -4.67, 6.39], [9.2, -2.55, 6.36], [10.72, -0.44, 6.43], [9.21, -6.8, 6.36], [10.68, -4.67, 6.41], [12.2, -2.56, 6.38], [13.69, -0.42, 6.48], [12.21, -6.78, 6.39], [13.71, -4.66, 6.44], [0.22, -2.54, 6.39], [1.72, -0.44, 6.43], [0.22, -6.79, 6.4], [1.71, -4.67, 6.42], [3.23, -0.44, 8.48], [4.72, -6.8, 8.48], [3.25, -4.68, 8.43], [4.74, -2.55, 8.44], [6.2, -0.44, 8.42], [7.71, -6.77, 8.45], [6.23, -4.66, 8.42], [7.72, -2.57, 8.52], [9.18, -0.45, 8.46], [10.72, -6.79, 8.52], [9.22, -4.67, 8.46], [10.68, -2.53, 8.48], [12.19, -0.43, 8.49], [13.68, -6.77, 8.6], [12.16, -4.64, 8.46], [13.7, -2.53, 8.58], [0.26, -0.44, 8.54], [1.77, -6.76, 8.48], [0.2, -4.66, 8.49], [1.73, -2.58, 8.49], [3.32, -6.77, 10.56], [4.82, -4.63, 10.6], [3.26, -2.65, 10.46], [4.59, -0.6, 11.2], [6.22, -6.79, 10.49], [10.4, -6.65, 12.65], [6.22, -2.52, 10.52], [7.65, -8.88, 10.61], [9.19, -6.86, 10.48], [7.78, -4.86, 11.19], [9.18, -2.6, 10.55], [10.44, -0.57, 11.37], [12.09, -7.06, 10.65], [14.29, -6.48, 12.74], [12.09, -2.37, 10.55], [14.02, -8.86, 11.26], [0.37, -6.68, 10.53], [2.08, -4.79, 11.29], [0.31, -2.54, 10.62], [2.14, -2.4, 12.61], [2.0, -4.22, 13.11], [7.45, -4.3, 13.03], [12.54, -4.54, 13.89], [4.64, -8.52, 13.04], [10.1, -8.45, 13.13], [14.02, -8.27, 13.08], [2.81, -1.71, 14.03], [8.1, -1.59, 13.87], [12.72, -1.84, 13.96], [5.45, -5.85, 13.92], [10.39, -6.0, 14.23], [0.25, -5.97, 14.09], [3.84, -0.56, 14.41], [9.12, -8.94, 14.38], [13.55, -0.59, 14.48], [6.53, -4.75, 14.35], [11.35, -4.92, 14.9], [1.27, -4.81, 14.49], [0.48, -3.54, 15.07], [5.78, -3.42, 14.87], [10.48, -3.6, 15.27], [3.06, -7.74, 15.0], [8.25, -7.69, 14.91], [12.74, -7.9, 15.29], [4.96, -1.02, 15.47], [10.02, -1.02, 15.6], [-0.18, -1.06, 15.45], [7.53, -5.25, 15.51], [12.09, -5.49, 16.23], [2.38, -5.3, 15.56], [0.36, -2.39, 16.2], [5.48, -2.41, 16.11], [10.42, -2.4, 16.34], [2.9, -6.69, 16.22], [8.03, -6.66, 16.13], [12.73, -6.93, 16.58], [1.8, -2.14, 16.88], [6.82, -2.17, 16.96], [11.84, -2.18, 17.05], [4.33, -6.46, 16.93], [9.38, -6.45, 16.99], [14.22, -6.71, 17.13], [4.32, -3.0, 17.07], [9.34, -2.78, 17.47], [14.32, -2.9, 17.37], [6.87, -7.23, 17.1], [11.75, -7.54, 17.71], [1.83, -7.23, 17.31], [2.94, -2.73, 17.87], [7.86, -2.71, 18.07], [12.91, -2.69, 18.13], [5.48, -7.04, 17.89], [10.3, -7.01, 18.19], [0.46, -7.02, 18.14], [2.5, -4.14, 18.52], [7.44, -4.19, 18.57], [12.41, -4.05, 18.86], [5.08, -8.49, 18.48], [9.57, -8.28, 18.85], [0.11, -8.37, 18.97], [3.15, -1.66, 19.06], [7.87, -1.74, 19.37], [13.05, -1.57, 19.28], [5.66, -6.02, 19.13], [10.49, -5.83, 19.29], [0.6, -5.8, 19.18], [4.15, -9.03, 19.69], [8.73, -9.01, 20.0], [14.02, -8.99, 20.02], [6.52, -4.81, 19.74], [11.43, -4.71, 19.95], [1.65, -4.71, 19.77], [0.86, -3.49, 20.45], [5.56, -3.69, 20.35], [10.47, -3.61, 20.65], [3.35, -7.78, 20.3], [7.74, -7.97, 20.72], [13.06, -7.85, 20.66], [5.02, -1.21, 20.87], [9.79, -1.1, 21.1], [-0.19, -1.25, 21.23], [7.48, -5.36, 20.94], [12.35, -5.39, 21.11], [2.6, -5.4, 20.87], [13.36, -4.78, 10.92], [4.97, -6.8, 12.58], [7.7, -2.58, 12.55], [1.81, -8.85, 10.88], [12.53, -3.16, 12.85], [10.74, -4.71, 10.93], [-0.17, -3.97, 11.82]]}, "notes_on_the_results": {"doubts": ["For B as an interstitial, at the interface: the host can rebuild around it into a structure that is 0.13 eV lower in r²SCAN, at the relaxations' settings. That was set aside, so its forms here are only metastable, and a route through rebuilt ones might have a lower top.", "For B as an interstitial, at the interface: its lowest form also has Al and O of the clean cell over 0.7 Å from any site, as when the guest pushes an atom aside or takes its place, or the other material flexes."]}, "run_times": ["search for forms and paths on the learned potential PET-MAD (229 atoms): 11,230 s on 16 vCPUs (Intel Xeon).", "r²SCAN relaxations of forms, paths and saddles in the DFT code, 20 runs (229 atoms): 16 to 274 s each on one H100.", "force constants on the learned potential PET-MAD, from which DFT's optimiser starts, 15 runs (229 atoms): 68 to 559 s each on 8 vCPUs (AMD EPYC, Intel Xeon).", "search for forms and paths on the learned potential PET-MAD, 14 runs (129 to 229 atoms): 3 to 3,481 s each on 8 vCPUs (AMD EPYC, Intel Xeon).", "r²SCAN single point, with a search for lower electronic states, in the DFT code, 27 runs (129 to 433 atoms): 45 to 125 s each on one H100.", "PBEsol stresses of the perfect crystal, for its lattice, in the DFT code (2 atoms): 8 s on 16 vCPUs (AMD EPYC).", "PBEsol single point, with a search for lower electronic states, in the DFT code, 7 runs (129 to 229 atoms): 22 to 34 s each on one H100.", "RPBE stresses of the perfect crystal, for its lattice, in the DFT code (2 atoms): 8 s on 16 vCPUs (AMD EPYC).", "RPBE single point, with a search for lower electronic states, in the DFT code, 7 runs (129 to 229 atoms): 31 to 54 s each on one H100.", "r²SCAN relaxations of forms, paths and saddles in the DFT code, 3 runs (129 atoms): 397 to 915 s each on 8 vCPUs (AMD EPYC, Intel Xeon).", "r²SCAN single point, with a search for lower electronic states, in the DFT code, 3 runs (128 to 129 atoms): 322 to 711 s each on 16 vCPUs (AMD EPYC, Intel Xeon).", "PBEsol single point, with a search for lower electronic states, in the DFT code (128 atoms): 115 s on 16 vCPUs (AMD EPYC).", "RPBE single point, with a search for lower electronic states, in the DFT code (128 atoms): 113 s on 16 vCPUs (AMD EPYC).", "r²SCAN relaxation (129 atoms): 101 s on 8 vCPUs (AMD EPYC).", "r²SCAN relaxation (433 atoms): 27 s on one H100."]}